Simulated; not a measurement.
{"formula": "Pu2AsI2", "space_group": "P-3m1", "property": "magnetic ground state among collinear orders", "method": {"name": "r²SCAN+rVV10", "program": "dft", "known_error": "On compounds of Ce, Yb and the actinides in our tests, it told rightly whether a magnet has a net moment or is an antiferromagnet in 29 of 41, and gave moments to 30 of 43 that have no magnetic order."}, "notes": ["The moments are spins alone, and a site's is that within a sphere whose radius is about 0.4 of its atom's shortest bond.", "The values with spin–orbit coupling rest on a further run, with no atom moved and the spins started along c. All the others leave it out. A small change in an actinide's spin doesn't show that the coupling matters little.", "The polarisation is averaged over about 0.1 eV.", "A partly filled 5f shell has several states in r²SCAN, and a calculation can end in one that is up to 0.1 eV per atom above the lowest, with another gap and another ranking of the magnetic orders. In our tests, r²SCAN's volumes for metals with moments on plutonium ran from 6% too small to 10% too large.", "The moments on plutonium are the spins alone, without the orbital moment, which opposes the spin and is usually as large or larger. The real moments on plutonium, and their order, may be quite different, and in many such metals they vanish. With five 5f electrons plutonium's real moment is about 1 μB at most, and with six it is zero, so a larger spin here doesn't mean a larger real moment.", "Without a U, r²SCAN+rVV10 can turn an insulating oxide or halide with moments into a metal.", "r²SCAN+rVV10 can give a metal moments that are too large, or that the real one lacks, and can choose the wrong order."], "caution": "Some of these results are doubtful; see the notes after them.", "values": {"magnetic_order": "ferromagnetic", "kind_of_order_is_decided_in_this_method": false, "net_moment_μB_per_formula_unit": 11.0, "magnetisation_T": 0.77, "site_moments_μB": {"Pu": 5.01, "As": -0.14, "I": -0.04}, "spin_polarisation_at_fermi_level_percent": 100, "whole_band_gap_of_the_insulating_spin_eV": 1.97, "with_spin_orbit": {"sizes_of_spin_moments_μB": {"Pu": 4.82}, "net_spin_moment_μB_per_formula_unit": 10.69}, "without_it_on_the_same_k_points": {"sizes_of_spin_moments_μB": {"Pu": 5.01}, "net_spin_moment_μB_per_formula_unit": 11.0}, "list_of_orders_from_another_structure_or_filling": [{"order": "parallel spins", "energy_meV_per_magnetic_atom": 0}, {"order": "spins opposed in none of the Pu–Pu pairs at 4.07 Å and all at 7.94 Å", "energy_meV_per_magnetic_atom": 13.9}, {"order": "spins opposed in all of the Pu–Pu pairs at 4.07 Å and none at 7.94 Å", "energy_meV_per_magnetic_atom": 60}, {"order": "spins opposed in all of the Pu–Pu pairs at 4.07 Å and all at 7.94 Å", "energy_meV_per_magnetic_atom": 60}]}, "structure": {"cell": {"a": 4.224, "c": 10.812}, "sites": [["Pu", "2d", "1/3", "2/3", 0.1507], ["As", "1a", 0, 0, 0], ["I", "2d", "1/3", "2/3", 0.6595]], "relaxed_in": "r²SCAN+rVV10", "starting_structure": "a calculated one from the Alexandria database"}, "ground_state": {"method": "r²SCAN+rVV10", "program": "dft", "energy_above_hull_meV_per_atom": 0}, "notes_on_the_results": {"notes": ["By their coarse meshes of k-points, the list's energies can be several meV off.", "The runs in the list of orders had another structure, spin state or filling of the orbitals than the ground state, so their energies don't measure the coupling of its spins.", "The magnetic order is undecided, since the lowest states are too close to rank with confidence. One of them has opposed spins and no net moment, and the values are for another.", "This is the lowest state found from 18 collinear starts. The list's distances and energies, per Pu, are from rougher runs with fewer k-points, on one structure close to the final one. With the two compared states relaxed and with the full k-points, the best other state lies 0.5 meV per Pu higher. The list leaves out further states, from +98 up.", "Parallel spins gain 124 meV per Pu on leaving the crystal's symmetry, under which the electrons share a degenerate level's orbitals equally. That comes from filling some of those orbitals rather than others, together with the distortion, and mostly from the filling if the atoms hardly move.", "Spin–orbit coupling, which the search of orders leaves out, splits an f shell's levels by itself, so the real crystal may gain nothing by distorting.", "It is a half-metal, with its gap in the minority spin. DFT can miss strong correlation in the 5f bands of plutonium, so the real states at the Fermi level may be quite different.", "Spin–orbit coupling takes the ground state's density of states at the Fermi level from 1.31 to 0.74 per eV per atom. So large a change may come from a sharp peak, and is then unreliable."]}}